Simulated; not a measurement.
{"material": "amorphous SiO₂/largely crystalline HfO₂ with an oxide layer of 75% W and 25% Yb", "family": "dipole layers between amorphous silica and largely crystalline hafnia", "design": {"dopant": "W", "codopant": "Yb", "share": 25}, "added_cations_1e14_per_cm2": {"W": 5.44, "Yb": 1.81}, "method": "Learned potentials made this structure. NEP89 quenched the two films, and PET-MAD relaxed them, and then, with every mass set to 25 u, melted the middle of the stack at 5000 K, held it at 3200 K for 4.5 ps, cooled it to 1400 K in 9 ps and then to 100 K, and relaxed it. r²SCAN in VASP at 420 eV (PAW, Γ point, dipole correction) then relaxed it for up to 12 steps, towards 0.12 eV/Å. Atoms tagged 0 stayed where the potentials put them, and those tagged 2 moved as one body. A threshold shift is the vacuum step of a blank, which is the same stack with a layer of HfO₂, less this stack's. The learned potential is poor for open 4f shells, so it melted Lu in place of Yb, and only the DFT relaxation tells the two apart. There Yb is trivalent, with its 4f electrons held in the core, so their levels are left out of the gap. Our DFT code has no PAW file of Eu, Gd or Yb with 4f in the core, so VASP calculated these cells. The undoped ones are our DFT code's.", "check_against_measurements": "This method missed its check: for six elements, differences between mean shifts were 0.32 V off, where 0.25 was allowed and predicting no change gives 0.44. That supports a large change's direction, and not its size. The other quantities are unchecked. No measured shift was compared for W. No measured shift was compared for Yb.", "limits": "There is no silicon channel, gate metal or fixed charge, and the layer was put at the interface by hand. The potentials have no explicit long-range electrostatics. PET-MAD's energies favour large dipoles more than r²SCAN's do, so it probably exaggerates differences between layers. The slab's free faces can set its gap. The melt's height is fixed by an assumed volume for each oxide, which the added thickness mostly repeats.", "note": "This is one small glass. Its step scatters from glass to glass by 0.6 to 1.2 V, depending on the layer, so only the mean of many is a prediction. A state's shares are of its weight inside VASP's PAW spheres, and another division would give other shares.", "zero_of_the_shifts": "The blank only adds HfO₂ to HfO₂, which should shift nothing, yet its vacuum step lies 0.26 ± 0.05 V from that of the stack with no layer, for an unknown cause. So the zero of these shifts is unsure by about that much, and those from the blank were mostly more negative than the measured ones. This layer's mean shift is negative from the blank and positive from the stack with no layer, so the calculation doesn't show which way it moves a threshold.", "threshold_shift_of_all_cells_V": {"mean": -0.183, "standard_error": 0.09, "cells": 126, "mean_from_the_stack_with_no_layer": 0.083}, "r2SCAN": {"vacuum_step_hafnia_less_silica_eV": -1.907, "slab_gap_eV": 1.849, "highest_filled_state_shares": {"Si": 0.02, "O": 0.98, "Hf": 0.0, "W": 0.0, "Yb": 0.0}, "lowest_empty_state_shares": {"Si": 0.0, "O": 0.21, "Hf": 0.03, "W": 0.75, "Yb": 0.01}, "threshold_shift_V": 0.302, "largest_force_left_eV_per_angstrom": 0.273, "dopants": {"W": {"effective_coordination_number": 4.17, "oxygen_bond_angstrom": 1.818, "share_of_its_oxygens_on_Si": 0.08, "share_of_its_oxygens_on_Hf": 0.46}, "Yb": {"effective_coordination_number": 5.09, "oxygen_bond_angstrom": 2.195, "share_of_its_oxygens_on_Si": 0.2, "share_of_its_oxygens_on_Hf": 0.2}}, "Si_O_Si_bridges": 47, "oxygens_on_one_Si": 3, "O_O_bonds": 0}, "structure_from_the_learned_potentials": {"cell_angstrom": [10.5, 10.5, 31.0], "elements": "Si Si O O Si O O Si O Si Si Si O O O O Si Si O O O O Si O O O O O Si O Si O O O O O Si O Si O Si O O O O O O O O O Si O Si Si Si Si O Si O O O O O Si Si O O O O O O Si O Hf O Hf O O O O O O O O O Hf O Hf Hf O O O O O O Hf Hf O Hf Hf O O O O O O Hf Hf O Hf Hf Hf O O Hf O Hf O O Hf O Hf O O Hf Hf O Hf O O O O O O Hf O O O O Hf O Hf O O W W O W O O O W O Yb O O O O O O O O W O W Yb O O O O O O O", "tags": "01100001000110100010110101011010010101101011100000010111000111101101010122212111112121121221121211112112222111212221222222221211222111221122111111111111111111111111111111111", "positions_angstrom": [[4.136, 7.156, 6.611], [7.553, 10.265, 12.545], [7.153, 2.835, 11.092], [8.192, 3.64, 8.929], [0.783, 10.255, 6.263], [3.46, 0.611, 9.295], [5.888, 6.121, 8.829], [3.964, 6.041, 11.721], [10.328, 5.417, 8.208], [1.398, 2.364, 6.756], [1.23, 7.497, 6.182], [4.606, 0.38, 12.653], [8.572, 9.877, 11.349], [1.045, 3.868, 6.332], [3.092, 2.677, 10.693], [9.166, 0.664, 9.128], [3.33, 0.616, 7.687], [4.938, 7.411, 9.226], [10.045, 2.241, 19.423], [4.761, 0.127, 7.148], [5.103, 1.903, 12.547], [6.516, 3.738, 13.612], [5.347, 4.935, 7.807], [3.294, 0.196, 11.756], [4.253, 4.158, 8.716], [5.922, 9.964, 12.349], [7.31, 9.97, 7.364], [0.861, 6.396, 10.397], [9.407, 8.494, 10.986], [4.71, 5.647, 6.492], [8.483, 3.525, 10.486], [0.608, 2.029, 8.137], [0.932, 1.259, 5.627], [1.104, 0.85, 10.428], [3.703, 7.352, 8.169], [2.868, 5.235, 10.73], [5.804, 9.42, 7.432], [5.004, 4.622, 11.317], [8.83, 6.056, 12.385], [8.168, 1.87, 6.982], [10.442, 1.572, 9.56], [9.794, 10.191, 6.859], [7.919, 9.355, 13.872], [7.633, 1.317, 13.007], [2.569, 6.83, 12.53], [0.265, 6.257, 5.738], [1.03, 7.616, 7.811], [5.348, 8.243, 6.364], [2.071, 10.156, 7.281], [5.714, 8.797, 8.936], [7.937, 3.423, 7.356], [9.878, 2.702, 10.568], [8.584, 0.428, 7.606], [2.689, 1.124, 10.579], [3.859, 4.05, 10.295], [1.042, 6.942, 11.93], [6.418, 3.913, 7.179], [10.377, 4.962, 6.645], [2.784, 7.264, 5.754], [4.556, 7.286, 10.795], [0.358, 8.452, 11.778], [8.693, 4.872, 11.312], [7.72, 5.954, 13.569], [0.256, 6.779, 8.976], [6.602, 2.519, 12.57], [8.404, 7.418, 11.656], [2.973, 2.084, 7.058], [9.636, 7.972, 9.448], [0.846, 8.879, 5.412], [10.404, 6.139, 12.849], [8.918, 4.305, 6.401], [6.252, 5.314, 13.899], [3.58, 0.304, 25.524], [10.2, 7.302, 24.061], [6.066, 2.053, 23.761], [8.54, 5.491, 21.521], [6.064, 5.552, 23.768], [1.77, 5.302, 20.587], [6.982, 4.595, 20.777], [4.249, 3.872, 21.797], [4.007, 7.903, 17.267], [1.058, 2.11, 16.814], [0.815, 9.05, 23.768], [9.814, 8.65, 19.738], [0.813, 5.553, 23.774], [8.806, 9.576, 18.124], [2.609, 10.146, 16.711], [2.287, 2.053, 25.153], [6.133, 7.243, 19.96], [8.829, 3.801, 25.529], [8.79, 2.058, 23.565], [4.67, 8.776, 19.773], [7.427, 0.127, 21.517], [3.542, 2.06, 23.569], [7.473, 7.274, 21.457], [10.2, 3.802, 24.058], [3.613, 1.921, 21.488], [10.118, 0.019, 21.747], [0.426, 3.885, 20.173], [6.427, 0.393, 19.905], [6.065, 9.051, 23.765], [7.935, 0.85, 18.703], [9.957, 3.967, 21.907], [3.541, 9.05, 23.572], [3.578, 3.802, 25.527], [8.787, 5.551, 23.572], [2.286, 5.551, 25.157], [3.474, 9.146, 21.476], [0.066, 0.148, 18.419], [8.616, 9.062, 21.446], [2.286, 9.051, 25.156], [0.779, 0.612, 20.282], [8.829, 0.305, 25.519], [8.827, 7.302, 25.531], [7.535, 9.051, 25.154], [9.984, 7.243, 21.939], [10.203, 0.303, 24.052], [6.388, 3.801, 25.579], [3.538, 5.551, 23.571], [7.537, 2.053, 25.149], [3.577, 7.301, 25.526], [4.953, 0.303, 24.054], [6.39, 0.304, 25.579], [1.138, 3.801, 25.585], [3.475, 5.778, 21.472], [7.535, 5.551, 25.156], [5.169, 2.034, 20.105], [5.566, 3.953, 19.518], [1.14, 0.303, 25.579], [1.137, 7.304, 25.588], [6.387, 7.303, 25.581], [2.29, 0.27, 21.686], [4.795, 0.236, 21.858], [1.881, 2.399, 20.484], [4.949, 3.802, 24.054], [8.789, 9.048, 23.571], [1.097, 4.271, 18.151], [4.739, 7.365, 21.928], [0.815, 2.054, 23.765], [4.95, 7.3, 24.055], [4.596, 5.778, 19.794], [0.584, 7.092, 20.213], [9.734, 5.936, 16.332], [2.215, 7.601, 21.287], [0.481, 7.17, 16.577], [6.717, 9.357, 15.288], [7.445, 8.717, 16.785], [3.703, 9.408, 18.156], [5.277, 8.404, 14.89], [4.851, 6.03, 13.28], [9.054, 0.63, 16.452], [2.626, 0.794, 15.278], [1.779, 7.35, 15.361], [3.925, 6.761, 15.255], [10.072, 8.668, 16.642], [3.657, 3.39, 18.327], [7.008, 6.412, 18.484], [6.198, 0.462, 15.524], [6.45, 3.721, 17.893], [5.989, 5.602, 15.474], [3.172, 2.477, 15.638], [1.22, 7.09, 18.219], [2.412, 3.636, 17.14], [3.918, 0.155, 14.155], [9.812, 1.832, 17.502], [7.587, 5.151, 16.963], [2.38, 9.754, 19.414], [2.873, 5.062, 16.203], [9.726, 5.571, 19.844], [5.003, 0.078, 18.047], [7.279, 9.0, 19.52], [1.2, 0.742, 14.364], [9.012, 3.356, 17.122]]}, "structure_after_r2SCAN": {"cell_angstrom": [10.5, 10.5, 31.0], "elements": "Si Si O O Si O O Si O Si Si Si O O O O Si Si O O O O Si O O O O O Si O Si O O O O O Si O Si O Si O O O O O O O O O Si O Si Si Si Si O Si O O O O O Si Si O O O O O O Si O Hf O Hf O O O O O O O O O Hf O Hf Hf O O O O O O Hf Hf O Hf Hf O O O O O O Hf Hf O Hf Hf Hf O O Hf O Hf O O Hf O Hf O O Hf Hf O Hf O O O O O O Hf O O O O Hf O Hf O O W W O W O O O W O Yb O O O O O O O O W O W Yb O O O O O O O", "tags": "01100001000110100010110101011010010101101011100000010111000111101101010122212111112121121221121211112112222111212221222222221211222111221122111111111111111111111111111111111", "positions_angstrom": [[4.136, 7.156, 6.611], [7.529, 10.086, 12.578], [7.182, 2.626, 11.072], [8.192, 3.64, 8.929], [0.783, 10.255, 6.263], [3.46, 0.611, 9.295], [5.888, 6.121, 8.829], [4.016, 5.986, 11.74], [10.328, 5.417, 8.208], [1.398, 2.364, 6.756], [1.23, 7.497, 6.182], [4.599, 0.243, 12.705], [8.542, 9.755, 11.362], [1.045, 3.868, 6.332], [3.179, 2.614, 10.738], [9.166, 0.664, 9.128], [3.33, 0.616, 7.687], [4.938, 7.411, 9.226], [10.316, 1.634, 19.513], [4.761, 0.127, 7.148], [5.133, 1.763, 12.64], [6.651, 3.593, 13.563], [5.347, 4.935, 7.807], [3.295, 0.144, 11.783], [4.253, 4.158, 8.716], [5.9, 9.81, 12.381], [7.31, 9.97, 7.364], [0.97, 6.412, 10.352], [9.408, 8.4, 11.024], [4.71, 5.647, 6.492], [8.465, 3.432, 10.483], [0.608, 2.029, 8.137], [0.932, 1.259, 5.627], [1.123, 0.832, 10.436], [3.703, 7.352, 8.169], [2.884, 5.12, 10.85], [5.804, 9.42, 7.432], [5.093, 4.604, 11.262], [8.875, 5.937, 12.404], [8.168, 1.87, 6.982], [10.463, 1.547, 9.559], [9.794, 10.191, 6.859], [7.914, 9.135, 13.87], [7.64, 1.131, 13.06], [2.626, 6.799, 12.53], [0.265, 6.257, 5.738], [1.03, 7.616, 7.811], [5.348, 8.243, 6.364], [2.071, 10.156, 7.281], [5.714, 8.797, 8.936], [7.937, 3.423, 7.356], [9.898, 2.679, 10.561], [8.584, 0.428, 7.606], [2.712, 1.083, 10.602], [3.905, 3.998, 10.309], [1.105, 6.877, 11.918], [6.418, 3.913, 7.179], [10.377, 4.962, 6.645], [2.784, 7.264, 5.754], [4.564, 7.243, 10.798], [0.356, 8.366, 11.818], [8.623, 4.745, 11.372], [7.808, 5.842, 13.642], [0.256, 6.779, 8.976], [6.649, 2.336, 12.567], [8.43, 7.294, 11.681], [2.973, 2.084, 7.058], [9.622, 7.913, 9.476], [0.846, 8.879, 5.412], [10.469, 6.01, 12.793], [8.918, 4.305, 6.401], [6.35, 5.145, 13.894], [3.855, -0.295, 25.525], [10.475, 6.703, 24.062], [6.341, 1.453, 23.762], [8.802, 4.874, 21.529], [6.338, 4.952, 23.769], [2.045, 4.712, 20.609], [7.294, 3.91, 20.783], [4.515, 3.284, 21.788], [4.195, 7.304, 17.364], [1.316, 1.49, 16.892], [1.089, 8.451, 23.769], [10.004, 7.982, 19.749], [1.087, 4.954, 23.775], [9.034, 8.963, 18.152], [2.875, 9.62, 16.736], [2.562, 1.454, 25.154], [6.392, 6.692, 19.937], [9.103, 3.202, 25.53], [9.064, 1.458, 23.566], [4.87, 8.147, 19.795], [7.727, -0.458, 21.542], [3.817, 1.46, 23.57], [7.738, 6.652, 21.418], [10.474, 3.203, 24.059], [3.886, 1.326, 21.506], [10.402, -0.631, 21.749], [0.71, 3.291, 20.211], [6.73, -0.142, 19.947], [6.339, 8.452, 23.766], [8.23, 0.309, 18.722], [10.237, 3.377, 21.935], [3.815, 8.451, 23.573], [3.853, 3.202, 25.528], [9.061, 4.952, 23.573], [2.561, 4.952, 25.158], [3.735, 8.549, 21.503], [0.276, -0.478, 18.488], [8.874, 8.448, 21.466], [2.56, 8.451, 25.157], [1.051, 0.027, 20.317], [9.103, -0.295, 25.52], [9.102, 6.703, 25.532], [7.81, 8.451, 25.154], [10.251, 6.651, 21.962], [10.478, -0.297, 24.053], [6.662, 3.202, 25.58], [3.812, 4.952, 23.572], [7.812, 1.454, 25.15], [3.852, 6.702, 25.527], [5.227, -0.297, 24.055], [6.664, -0.295, 25.58], [1.412, 3.201, 25.586], [3.747, 5.199, 21.483], [7.81, 4.951, 25.157], [5.44, 1.448, 20.129], [5.81, 3.364, 19.565], [1.414, -0.296, 25.58], [1.412, 6.705, 25.589], [6.662, 6.703, 25.582], [2.57, -0.316, 21.709], [5.07, -0.366, 21.863], [2.151, 1.814, 20.536], [5.224, 3.202, 24.054], [9.064, 8.449, 23.572], [1.253, 3.665, 18.185], [5.002, 6.777, 21.952], [1.09, 1.455, 23.766], [5.224, 6.701, 24.056], [4.909, 5.198, 19.84], [0.833, 6.487, 20.245], [9.923, 5.275, 16.305], [2.488, 7.01, 21.278], [0.643, 6.544, 16.594], [6.802, 9.102, 15.37], [7.565, 8.359, 16.817], [3.929, 8.858, 18.191], [5.317, 8.164, 15.044], [4.936, 5.878, 13.309], [9.304, 0.034, 16.491], [2.621, 0.393, 15.403], [1.914, 6.81, 15.364], [4.082, 6.392, 15.348], [10.183, 8.023, 16.683], [3.88, 2.857, 18.398], [7.316, 5.896, 18.473], [6.315, 0.216, 15.68], [6.636, 3.206, 17.901], [6.079, 5.279, 15.497], [3.238, 2.128, 15.593], [1.395, 6.484, 18.241], [2.65, 3.15, 17.185], [3.953, -0.066, 14.205], [9.988, 1.239, 17.6], [7.742, 4.602, 16.919], [2.602, 9.204, 19.443], [3.097, 4.664, 16.374], [9.998, 4.964, 19.895], [5.278, -0.5, 18.136], [7.491, 8.465, 19.55], [1.216, 0.186, 14.459], [9.187, 2.751, 17.165]]}, "run_times": ["melt and quench of 2 cells with the learned potential PET-MAD, 64 runs (173 atoms): 2,274 to 6,916 s each on 4 vCPUs (AMD EPYC, Intel Xeon).", "r²SCAN relaxation in VASP, 128 runs (173 atoms): 1,358 to 14,206 s each on 16 vCPUs (AMD EPYC, Intel Xeon).", "HSE06 single point in VASP, 4 runs (173 atoms): 2,264 to 3,886 s each on 16 vCPUs (AMD EPYC, Intel Xeon)."]}